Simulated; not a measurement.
{"formula": "W3MnIr4", "space_group": "I4/mmm", "property": "relaxed structure and formation energy", "method": {"name": "r²SCAN", "program": "dft", "known_error": "On magnetic metals in our tests, it missed measured formation enthalpies by 0.08 eV per atom and volumes by 2% on average. Its competing phases and elements may have used any of our builds. Put on one zero, their energies agreed within 0.13 meV per atom in nine of ten, but about one magnetic run in fifty ended in another state."}, "notes": ["A learned potential took the relaxation's first steps, and DFT finished it. No distortion of lower symmetry was looked for, except any that an order of spins or orbitals brings, so the crystal may be unstable against one.", "The values with spin–orbit coupling rest on a further run, with no atom moved and the spins started along c. All the others leave it out.", "The hull is built from a list of measured and predicted phases of these elements, in the same method. Most of those were relaxed by a learned potential and then loosely by DFT, which in a few left the potential's cell as it was.", "In our tests the cohesive energies of 22 transition metals missed by 0.4 eV per atom on average, and a compound carries its elements' errors in proportion.", "The states at the Fermi level are averaged over about 0.1 eV.", "A label such as W1 counts that element's sites, in the structure's order.", "The formation energy is relative to bcc W, antiferromagnetic δ-Mn (lower in r²SCAN than its usual form) and fcc Ir.", "Our list of phases has no other structure of this formula, so none was compared.", "r²SCAN can give a metal moments that are too large, or that the real one lacks, and can choose the wrong order."], "structure": {"cell": {"a": 3.909, "c": 15.265}, "sites": [["W", "2a", 0, 0, 0], ["W", "4e", 0, 0, 0.2541], ["Mn", "2b", 0, 0, 0.5], ["Ir", "8g", 0, 0.5, 0.1231]], "relaxed_in": "r²SCAN", "before_relaxation": {"source": "a calculated one from the Alexandria database", "space_group": "I4/mmm", "cell": {"a": 3.914, "c": 15.429}, "sites": [["W", "2a", 0, 0, 0], ["W", "4e", 0, 0, 0.2526], ["Mn", "2b", 0, 0, 0.5], ["Ir", "8g", 0, 0.5, 0.1231]]}}, "values": {"formation_energy_eV_per_atom": -0.288, "energy_above_hull_meV_per_atom": 55, "cohesive_energy_eV_per_atom": 7.24, "band_gap_eV": 0.0, "states_at_fermi_level_per_eV_per_atom": 0.49, "unenhanced_sommerfeld_coefficient_mJ_per_K2_per_mol_of_atoms": 1.16, "density_g_per_cm3": 19.58, "volume_Å3_per_atom": 14.58, "magnetic_order": "antiferromagnetic", "kind_of_order_is_decided_in_this_method": true, "net_moment_μB_per_formula_unit": 0.0, "formation_energy_with_spin_orbit_eV_per_atom": -0.282, "band_gap_with_spin_orbit_eV": 0.0, "states_at_fermi_level_with_spin_orbit_per_eV_per_atom": 0.52, "dimensions_of_bonding": 3, "is_polar": false, "nearest_neighbours_Å": {"Mn–Ir": 2.71, "W–Ir": 2.71}, "neighbours": {"W1": "8 Ir at 2.71 Å and 4 Mn at 2.76 Å [cuboctahedron]", "W2": "8 Ir (4 at 2.71 and 4 at 2.80 Å) and 4 W at 2.77 Å [cuboctahedron]", "Mn": "8 Ir at 2.71 Å and 4 W at 2.76 Å [cuboctahedron]", "Ir": "6 W (4 at 2.71 and 2 at 2.80 Å), 2 Mn at 2.71 Å and 4 Ir at 2.76 Å [cuboctahedron]"}, "shortest_distances_of_other_pairs_Å": {"Mn–Mn": 3.91}, "lowest_mixture_of_other_formulas": [{"formula": "WIr", "space_group": "Pmma", "share_of_atoms": 0.75, "formation_energy_eV_per_atom": -0.301, "structure_is_from": "the Materials Project"}, {"formula": "MnIr", "space_group": "P4/mmm", "share_of_atoms": 0.25, "formation_energy_eV_per_atom": -0.471, "structure_is_by_analogy": true}], "energy_above_that_mixture_meV_per_atom": 55}, "run_times": {"relaxation_and_ground_state": ["The learned potential PET-OMat, first guess at the structure, which DFT may not use (8 atoms): 8 s on 4 vCPUs (Intel Xeon).", "r²SCAN single point, 2 runs (8 atoms, spin-polarised): 16 s (72 k-points) and 34 s (400 k-points, light settings) on 4 vCPUs (AMD EPYC).", "r²SCAN relaxation, 3 runs (spin-polarised): from 12 s (8 atoms, 800 k-points, 4 steps) to 24 s (16 atoms, 200 k-points, 5 steps) on 16 vCPUs (AMD EPYC), summing to 49 s.", "r²SCAN single point, 5 runs (spin-polarised): from 13 s (8 atoms, 400 k-points, light settings) to 24 s (8 atoms, 800 k-points) on 4 vCPUs (AMD EPYC), summing to 89 s.", "r²SCAN single point, 4 runs (16 atoms, spin-polarised): from 11 s (200 k-points, light settings) to 30 s (400 k-points) on 16 vCPUs (AMD EPYC), summing to 77 s.", "r²SCAN single point with band energies (16 atoms, 400 k-points, bands at 190 k-points, spin-polarised): 42 s on 16 vCPUs (AMD EPYC).", "r²SCAN single point with density of states (16 atoms, 100 k-points, 800-point k-mesh for the density of states, spin-polarised): 21 s on 16 vCPUs (AMD EPYC).", "r²SCAN+SOC single point with density of states (16 atoms, 100 k-points, 800-point k-mesh for the density of states): 94 s on 16 vCPUs (AMD EPYC).", "Together these used 85 vCPU-minutes."]}}